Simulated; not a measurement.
{"formula": "C9H6N2O5", "space_group": "P-1", "property": "electric field gradients and quadrupole couplings", "method": {"name": "r²SCAN+rVV10", "program": "dft", "known_error": "In our tests on 74 crystals, 83 quadrupole couplings of various elements lay typically 10% from the measured ones, and within 25% four times in five, though small ones can be far off."}, "notes": ["The gradients are for atoms at rest. Vzz is the tensor's principal value of largest size. A coupling is the size of eQVzz/h, for the isotope's tabulated quadrupole moment Q (Stone, IAEA, INDC(NDS)-0833, 2021). A site's number counts its element's sites in the structure's order.", "Our tests had no ²H, and no ¹⁴N in a molecule. Where water or a CH₃, NH₃ or NH₄ group turns, a measured coupling is an average, and can be far smaller.", "The remaining notes are on the crystal's structure and ground state.", "In a crystal of molecules, the gap in r²SCAN+rVV10 was typically 35 to 45% narrower than by G₀W₀ in our tests."], "caution": "Some of these results are doubtful; see the notes after them.", "structure": {"cell": {"a": 5.192, "b": 8.554, "c": 10.281, "alpha": 109.78, "beta": 96.86, "gamma": 92.13}, "sites": [["C", "2i", 0.0214, 0.4223, 0.1824], ["C", "2i", 0.0218, 0.5517, 0.3147], ["C", "2i", 0.1038, 0.8138, 0.0019], ["C", "2i", 0.1076, 0.2718, 0.9736], ["C", "2i", 0.1582, 0.7176, 0.8696], ["C", "2i", 0.2019, 0.4737, 0.606], ["C", "2i", 0.2448, 0.2345, 0.8521], ["C", "2i", 0.2915, 0.0433, 0.6323], ["C", "2i", 0.3622, 0.7419, 0.7912], ["H", "2i", 0.2052, 0.9296, 0.0716], ["H", "2i", 0.2139, 0.9165, 0.5711], ["H", "2i", 0.2467, 0.1277, 0.5752], ["H", "2i", 0.3302, 0.5009, 0.0957], ["H", "2i", 0.5009, 0.0504, 0.6633], ["H", "2i", 0.5121, 0.6288, 0.6073], ["O", "2i", 0.1615, 0.0892, 0.7556], ["O", "2i", 0.176, 0.6741, 0.3666], ["O", "2i", 0.2216, 0.3691, 0.4928], ["O", "2i", 0.4149, 0.3307, 0.8415], ["O", "2i", 0.475, 0.1401, 0.1707], ["N", "2i", 0.1809, 0.414, 0.0858], ["N", "2i", 0.3672, 0.6141, 0.6636]], "relaxed_in": "r²SCAN+rVV10", "starting_structure": "a measured one from the Crystallography Open Database"}, "values": {"sites": {"C1": {"Vzz_1e21_V_per_m2": -2.24, "asymmetry": 0.14}, "C2": {"Vzz_1e21_V_per_m2": 3.85, "asymmetry": 0.13}, "C3": {"Vzz_1e21_V_per_m2": 2.87, "asymmetry": 0.5}, "C4": {"Vzz_1e21_V_per_m2": -2.02, "asymmetry": 0.4}, "C5": {"Vzz_1e21_V_per_m2": 1.61, "asymmetry": 0.42}, "C6": {"Vzz_1e21_V_per_m2": 3.71, "asymmetry": 0.52}, "C7": {"Vzz_1e21_V_per_m2": 3.0, "asymmetry": 0.84}, "C8": {"Vzz_1e21_V_per_m2": 5.57, "asymmetry": 0.08}, "C9": {"Vzz_1e21_V_per_m2": 3.3, "asymmetry": 0.8}, "H1": {"Vzz_1e21_V_per_m2": 2.81, "asymmetry": 0.03, "isotope": "2H", "quadrupole_coupling_size_MHz": 0.194, "highest_NQR_line_MHz": 0.147}, "H2": {"Vzz_1e21_V_per_m2": 2.69, "asymmetry": 0.09, "isotope": "2H", "quadrupole_coupling_size_MHz": 0.186, "highest_NQR_line_MHz": 0.144}, "H3": {"Vzz_1e21_V_per_m2": 2.69, "asymmetry": 0.11, "isotope": "2H", "quadrupole_coupling_size_MHz": 0.186, "highest_NQR_line_MHz": 0.145}, "H4": {"Vzz_1e21_V_per_m2": 2.9, "asymmetry": 0.13, "isotope": "2H", "quadrupole_coupling_size_MHz": 0.201, "highest_NQR_line_MHz": 0.157}, "H5": {"Vzz_1e21_V_per_m2": 2.73, "asymmetry": 0.12, "isotope": "2H", "quadrupole_coupling_size_MHz": 0.189, "highest_NQR_line_MHz": 0.147}, "H6": {"Vzz_1e21_V_per_m2": 2.72, "asymmetry": 0.19, "isotope": "2H", "quadrupole_coupling_size_MHz": 0.188, "highest_NQR_line_MHz": 0.15}, "O1": {"Vzz_1e21_V_per_m2": 15.2, "asymmetry": 0.3, "isotope": "17O", "quadrupole_coupling_size_MHz": 9.4, "highest_NQR_line_MHz": 2.77}, "O2": {"Vzz_1e21_V_per_m2": -18.4, "asymmetry": 0.31, "isotope": "17O", "quadrupole_coupling_size_MHz": 11.4, "highest_NQR_line_MHz": 3.35}, "O3": {"Vzz_1e21_V_per_m2": -15.2, "asymmetry": 0.08, "isotope": "17O", "quadrupole_coupling_size_MHz": 9.42, "highest_NQR_line_MHz": 2.82}, "O4": {"Vzz_1e21_V_per_m2": -14.4, "asymmetry": 0.24, "isotope": "17O", "quadrupole_coupling_size_MHz": 8.94, "highest_NQR_line_MHz": 2.65}, "O5": {"Vzz_1e21_V_per_m2": -16.6, "asymmetry": 0.06, "isotope": "17O", "quadrupole_coupling_size_MHz": 10.3, "highest_NQR_line_MHz": 3.08}, "N1": {"Vzz_1e21_V_per_m2": -3.91, "asymmetry": 0.62, "Vzz_axis": "at 90° to the line to its nearest atom, an H", "isotope": "14N", "quadrupole_coupling_size_MHz": 1.93, "highest_NQR_line_MHz": 1.75}, "N2": {"Vzz_1e21_V_per_m2": -5.5, "asymmetry": 0.46, "Vzz_axis": "at 90° to the line to its nearest atom, an H", "isotope": "14N", "quadrupole_coupling_size_MHz": 2.72, "highest_NQR_line_MHz": 2.35}}}, "ground_state": {"method": "r²SCAN+rVV10", "program": "dft", "energy_above_hull_meV_per_atom": 219, "magnetic_order": "none"}, "notes_on_the_results": {"notes": ["By Löwdin's projections, N1's p orbital along the axis of Vzz holds 1.46 electrons, and the two across it 1.25 each on average; N2's p orbital along the axis of Vzz holds 1.54 electrons, and the two across it 1.26 each on average. These counts move charge from anions to cations, so they compare only between sites with like neighbours, and to about 0.03 electron. In our tests such counts followed large changes of a gradient, but not always those of about 10%.", "Where the asymmetry is near 1, Vzz's sign and axis say little.", "The remaining notes are on the crystal's structure and ground state.", "Its volume ends 7% smaller than in the measured structure from which it began. The calculation leaves out thermal and zero-point expansion."]}, "run_times": {"this_property": ["r²SCAN+rVV10 single point with electric field gradients (44 atoms, 96 k-points): 21 s on 16 vCPUs (AMD EPYC).", "r²SCAN+rVV10 single point (44 atoms, 96 k-points): 35 s on 16 vCPUs (AMD EPYC).", "Together these used 15 vCPU-minutes."]}}